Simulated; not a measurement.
{"formula": "C5H9AuBr3N", "space_group": "Pnma", "property": "electric field gradients and quadrupole couplings", "method": {"name": "r²SCAN+rVV10", "program": "dft", "known_error": "These runs use's own PAW data, which differ from the ground state's."}, "notes": ["The gradients are for atoms at rest. Vzz is the tensor's principal value of largest size. A coupling is the size of eQVzz/h, for the isotope's tabulated quadrupole moment Q (Stone, IAEA, INDC(NDS)-0833, 2021). A site's number counts its element's sites in the structure's order.", "Spin–orbit coupling is left out, which can move the gradients at and beside Au. In our tests it moved some heavy elements' by next to nothing, and Bi's in Bi₂Se₃ by over half.", "Our tests had no ²H, and no ¹⁴N in a molecule. Where water or a CH₃, NH₃ or NH₄ group turns, a measured coupling is an average, and can be far smaller."], "caution": "The crystal's structure or ground state is in some doubt; see the notes after the results.", "values": {"sites": {"N": {"Vzz_1e21_V_per_m2": -0.97, "asymmetry": 0.08, "isotope": "14N", "quadrupole_coupling_size_MHz": 0.479, "highest_NQR_line_MHz": 0.368}, "H1": {"Vzz_1e21_V_per_m2": 2.67, "asymmetry": 0.05, "isotope": "2H", "quadrupole_coupling_size_MHz": 0.184, "highest_NQR_line_MHz": 0.141}, "H2": {"Vzz_1e21_V_per_m2": 2.68, "asymmetry": 0.04, "isotope": "2H", "quadrupole_coupling_size_MHz": 0.185, "highest_NQR_line_MHz": 0.141}, "H3": {"Vzz_1e21_V_per_m2": 2.69, "asymmetry": 0.04, "isotope": "2H", "quadrupole_coupling_size_MHz": 0.186, "highest_NQR_line_MHz": 0.141}, "H4": {"Vzz_1e21_V_per_m2": 2.67, "asymmetry": 0.04, "isotope": "2H", "quadrupole_coupling_size_MHz": 0.185, "highest_NQR_line_MHz": 0.14}, "H5": {"Vzz_1e21_V_per_m2": 2.65, "asymmetry": 0.05, "isotope": "2H", "quadrupole_coupling_size_MHz": 0.183, "highest_NQR_line_MHz": 0.139}, "Au": {"Vzz_1e21_V_per_m2": -21.5, "asymmetry": 0.46, "Vzz_axis": "towards a neighbouring C", "isotope": "197Au", "quadrupole_coupling_size_MHz": 285, "highest_NQR_line_MHz": 147}, "C1": {"Vzz_1e21_V_per_m2": 5.09, "asymmetry": 0.0}, "C2": {"Vzz_1e21_V_per_m2": 1.47, "asymmetry": 0.13}, "C3": {"Vzz_1e21_V_per_m2": -4.83, "asymmetry": 0.05}, "C4": {"Vzz_1e21_V_per_m2": 1.29, "asymmetry": 0.08}, "Br1": {"Vzz_1e21_V_per_m2": 56.5, "asymmetry": 0.06, "isotope": "79Br", "quadrupole_coupling_size_MHz": 422, "highest_NQR_line_MHz": 211}, "Br2": {"Vzz_1e21_V_per_m2": 61.0, "asymmetry": 0.15, "isotope": "79Br", "quadrupole_coupling_size_MHz": 455, "highest_NQR_line_MHz": 229}, "Br3": {"Vzz_1e21_V_per_m2": 70.5, "asymmetry": 0.06, "isotope": "79Br", "quadrupole_coupling_size_MHz": 526, "highest_NQR_line_MHz": 263}}}, "structure": {"cell": {"a": 9.277, "b": 7.038, "c": 16.295}, "sites": [["N", "4c", 0.1767, 0.25, 0.0547], ["H", "4c", 0.0811, 0.25, 0.2515], ["H", "8d", -0.0834, 0.0746, 0.0557], ["H", "8d", 0.0961, 0.567, 0.8363], ["H", "8d", 0.0453, 0.5564, 0.1144], ["H", "8d", 0.2754, 0.6231, 0.7048], ["Au", "4c", 0.4497, 0.25, 0.944], ["C", "4c", 0.0711, 0.25, 0.1208], ["C", "4c", 0.1575, 0.25, 0.2006], ["C", "4c", 0.2727, 0.25, 0.0099], ["C", "8d", -0.0209, 0.0715, 0.1124], ["Br", "4c", 0.1755, 0.25, 0.6308], ["Br", "4c", 0.0829, 0.25, 0.4249], ["Br", "4c", 0.3121, 0.25, 0.8156]], "relaxed_in": "r²SCAN+rVV10", "starting_structure": "a measured one from the Crystallography Open Database"}, "ground_state": {"method": "r²SCAN+rVV10", "program": "dft", "energy_above_hull_meV_per_atom": 183, "magnetic_order": "none"}, "notes_on_the_results": {"notes": ["By Löwdin's projections in the DFT code, Au's d orbitals hold 9.25 electrons, and dxy + dx²−y² − (dxz + dyz)/2 − dz² is +0.36, with z along the axis of Vzz. These counts move charge from anions to cations, so they compare only between sites with like neighbours, and to about 0.03 electron. A positive imbalance makes Vzz more positive, but uneven p orbitals, which aren't counted, often outweigh it.", "The gradient at Au is less sure than the known error says. Those of linear gold(I) were 11 to 38% too small, and those of square-planar gold(III) up to 1.9 mm/s off, most of all where the measured one is near zero.", "The remaining notes are on the crystal's structure and ground state.", "The crystal's relaxation moved far from the starting structure.", "Its volume ends 6% smaller and its cell's a ends 6% shorter than in the measured structure from which it began. The calculation leaves out thermal and zero-point expansion.", "In our tests on crystals of molecules, so narrow a gap in r²SCAN+rVV10 was typically 25 to 40% narrower than HSE06's."]}, "run_times": {"this_property": ["r²SCAN+rVV10 single point with electric field gradients (76 atoms, 40 k-points): 52 s on 4 vCPUs (Intel Xeon).", "r²SCAN+rVV10 single point (76 atoms, 40 k-points): 71 s on 16 vCPUs (Intel Xeon).", "Together these used 22 vCPU-minutes."]}}